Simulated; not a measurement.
{"formula": "LiBF4·H2O", "space_group": "Pnna", "property": "orbital make-up of the electronic states", "method": {"name": "r²SCAN, with Löwdin's projections of the states", "program": "our DFT code", "known_error": "In our tests on 61 crystals, our DFT code and VASP agreed within 0.05 eV on a centre and 1 point on a share nine times in ten, but another choice of orbitals often changes a share by 10 to 60% of itself, and typically moves a centre by 0.1 eV, or by 0.3 for an early metal's d and 0.7 for a metal's p."}, "notes": ["Our DFT code projects the states on free atoms' orbitals, made orthogonal by Löwdin's method, and our own script averages over energy, so counts and shares are approximate.", "A shell's centre is the mean energy of the middle 80% of its filled states, over all its element's atoms, and its marks are the means around their 10% and 90% points. Its count includes its share of the bonds, so a formally empty shell has one too.", "What a shell has below the lowest energy that is counted, as in the 2s bands of N, O and F, is left out, so its count can be short.", "Energies are from the valence-band top, and states are counted down to −12 eV. A shell may have gaps between its marks, so its centre is a mean and needn't be a level. Weight in a distant band can pull a mark far out, and the centre too.", "The shares of the highest filled and the lowest empty state are means over any states that are degenerate with them. Those within 0.3 eV can differ, since a flatter band nearby can outweigh that state.", "The remaining notes are on the crystal's structure and ground state.", "The gap in r²SCAN is typically 20 to 30% too narrow, by our tests."], "caution": "Some of these results are doubtful; see the notes after them.", "structure": {"cell": {"a": 10.081, "b": 13.215, "c": 5.045}, "sites": [["Li", "4c", 0.25, 0, 0.0344], ["Li", "4d", 0.1315, 0.25, 0.25], ["H", "8e", 0.0314, 0.0999, 0.0305], ["H", "8e", 0.1234, 0.1465, 0.8222], ["B", "8e", 0.1284, 0.6252, 0.982], ["O", "8e", 0.1213, 0.1239, 0.0046], ["F", "8e", 0.0144, 0.6854, 0.9909], ["F", "8e", 0.127, 0.5573, 0.1945], ["F", "8e", 0.1302, 0.5713, 0.7416], ["F", "8e", 0.2419, 0.6862, 0.9959]], "relaxed_in": "r²SCAN", "starting_structure": "a calculated one from the Materials Project"}, "values": {"filled_shells": {"H 1s": {"electrons_per_atom": 0.3, "centre_eV": -5.31, "lower_mark_eV": -6.1, "upper_mark_eV": -2.5}, "B 2p": {"electrons_per_atom": 0.8, "centre_eV": -4.97, "lower_mark_eV": -5.3, "upper_mark_eV": -4.0}, "O 2p": {"electrons_per_atom": 5.0, "centre_eV": -2.24, "lower_mark_eV": -5.8, "upper_mark_eV": -0.1}, "F 2p": {"electrons_per_atom": 5.6, "centre_eV": -2.71, "lower_mark_eV": -5.6, "upper_mark_eV": -1.0}}, "shares_within_0.3_eV_of_the_valence_band_top_percent": {"O 2p": 88, "F 2p": 10, "the rest": 2}, "shares_within_0.3_eV_of_the_conduction_band_bottom_percent": {"H 1s": 18, "O 2p": 2, "F 2p": 1, "the rest": 79}, "shares_of_the_highest_filled_state_percent": {"O 2p": 88, "F 2p": 10, "the rest": 2}, "shares_of_the_lowest_empty_state_percent": {"H 1s": 17, "O 2p": 2, "the rest": 81}}, "ground_state": {"method": "r²SCAN", "program": "our DFT code", "energy_above_hull_meV_per_atom": 0, "magnetic_order": "none"}, "notes_on_the_results": {"notes": ["The rest of the states lies in shells that aren't named, such as most elements' outer s, or in no orbital, as between the atoms. At the conduction-band bottom it is so large that the named shells are a poor description. Most metals' empty p shells aren't projected on, so their neighbours' counts and shares take in part of that weight."]}, "run_times": {"this_property": ["Our DFT code, r²SCAN single point with density of states (72 atoms, 45 k-points, 330-point k-mesh for the density of states): 91 s on 16 vCPUs (AMD EPYC)."]}}